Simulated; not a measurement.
{"material": "amorphous Sc₂Si₂O₇ on monolayer MoS₂", "family": "amorphous insulators on monolayer channels", "design": {"channel": "MoS2", "host": "Si", "guest": "Sc", "share": 0.5, "nitrogen": 0}, "what": "one periodic stack of amorphous Sc₂Si₂O₇ and monolayer MoS₂, with two interfaces", "formula": "Mo12Sc22H8O81S24Si22", "method": "A stack is periodic, with one perfect trigonal prismatic sheet of 12 formula units between the two faces of a film of the insulator. The film was melted and quenched alone by the learned potential PET-MAD, with every mass set to 25 u, and four hydrogens on each face, which extra anions balance (two H₂O in an oxide). Restraints kept it within 21 Å, the anions apart, and each hydrogen on an anion near its face. That potential, with D3's dispersion, laid the sheet on the film and set the stack's height. Then r²SCAN+rVV10 relaxed its atoms for up to about eight steps at Γ, and r²SCAN at one other k-point lined up the sheet and the film's middle by the potentials at their atoms. The insulator's edges are medians over 6 cells of the glass alone, which PET-MAD quenched and r²SCAN relaxed. They are from PBE0 with 1/ε∞ of exact exchange, in one snapshot of PET-MAD's zero-point and 300 K vibrations. The sheet is cut from the 2H crystal, as r²SCAN+rVV10 relaxes that. Its edges are the free sheet's in HSE06, each moved as spin–orbit coupling moves r²SCAN's. The code is our DFT code, but for the crystal, the spin–orbit shifts and the glass's ε∞, which are VASP's.", "check_against_measurements": {"summary": "This method failed its check, against 20 barriers for holes by photoemission on MoS₂ and WS₂ of one or more layers. A change of insulator was 1.31 eV off (root mean square), where 0.5 was allowed and predicting no change gives 1.28. The values were 1.0 eV off, and the worst, one each of TiO₂ and ZnO, 2.5 eV. Three changes of channel on silica were 0.95 eV off, against 0.57. Six conduction edges by internal photoemission were from 0.4 eV too low to 1.4 eV too high. These figures are from before hydrogen was tethered to the anions in the melt. The channel's gap, which the barrier for electrons subtracts, is unchecked, as are the density, the permittivity and the bonds.", "properties": {}}, "caveats": ["The barriers rest on the dipoles of the film's faces, which the potential and the assumed amount of hydrogen set, and the standard errors leave that out. The potential feels no long-range field, and nothing keeps a film unpolarised. So a stack's barriers are for the film's middle, between faces whose own can differ by 2 eV. An insulator that is grown on a sheet may meet it quite differently, and its screening of the sheet's gap isn't included.", "A stack has a gap if r²SCAN gives it over 0.3 eV at its one k-point. The others are averaged in, and the mean is unsound if they are the majority.", "By our own rule, a cell is partly crystallised if its cations' strongest Bragg peak is over half a perfect crystal's. Glassy ones have 0.15 to 0.4 of it, and some lie between.", "The hybrid's gaps of these glasses can miss those of real films by about 2 eV either way. Silica's is 9.9 eV against a measured 8.9 (Afanas'ev and Stesmans, 2000).", "The quick quench leaves defects in some films, such as molecules of water, or silicon with under four anions."], "against_photoemission": "This very pair wasn't compared. In the check's SiO₂ on monolayer MoS₂, the insulator's conduction edge over the channel's valence edge is 1.41 eV above one group's measured value. In the check's SiO₂ on multilayer MoS₂, the insulator's conduction edge over the channel's valence edge is 0.97 eV above one group's measured value. This design may miss by another amount.", "this_stack": {"electron_barrier_ev": 2.689, "hole_barrier_ev": 2.687, "r2scan_gap_at_one_k_point_ev": 2.138}, "mean_of_all_stacks": {"electron_barrier_ev": 2.617, "hole_barrier_ev": 2.756, "percent_with_a_gap": 100.0}, "partly_crystallised": false, "strongest_bragg_peak_of_the_cations": 0.216, "closest_pair_across_without_hydrogen": {"atoms": "S–O", "angstrom": 2.93}, "hydrogens_on_no_anion": 0, "quench_ps": 13.8, "structure_from_learned_potential": {"lattice_angstrom": [[11.0, 0.0, 0.0], [-5.5, 9.526, 0.0], [0.0, 0.0, 25.591]], "sites_fractional": [["Mo", 0.1612, 0.665, 0.0596], ["S", 0.8279, 0.332, 0.9995], ["S", 0.8276, 0.332, 0.121], ["Mo", 0.3291, 0.9993, 0.0596], ["S", 0.9937, 0.6647, 0.9993], ["S", 0.9943, 0.6648, 0.1205], ["Mo", 0.161, 0.1668, 0.0595], ["S", 0.8277, 0.8324, 0.9994], ["S", 0.8278, 0.8327, 0.1209], ["Mo", 0.328, 0.4986, 0.0596], ["S", 0.9937, 0.1659, 0.9993], ["S", 0.9946, 0.1659, 0.1207], ["Mo", 0.4956, 0.8324, 0.0589], ["S", 0.1606, 0.4978, 0.9991], ["S", 0.1616, 0.4992, 0.1207], ["Mo", 0.4947, 0.3318, 0.06], ["S", 0.1609, 0.9986, 0.9995], ["S", 0.1618, 0.0009, 0.1196], ["Mo", 0.6608, 0.665, 0.06], ["S", 0.3289, 0.3326, 0.999], ["S", 0.3279, 0.3325, 0.1205], ["Mo", 0.8278, 0.9993, 0.0601], ["S", 0.4949, 0.6647, 0.9986], ["S", 0.4935, 0.6662, 0.1199], ["Mo", 0.6614, 0.1655, 0.0602], ["S", 0.328, 0.8322, 0.9987], ["S", 0.3296, 0.8321, 0.1195], ["Mo", 0.8274, 0.4977, 0.0601], ["S", 0.4957, 0.1662, 0.9992], ["S", 0.4943, 0.1654, 0.1207], ["Mo", 0.9938, 0.8315, 0.06], ["S", 0.6613, 0.4982, 0.9994], ["S", 0.6609, 0.4984, 0.1208], ["Mo", 0.9938, 0.3318, 0.0602], ["S", 0.6627, 0.0002, 0.999], ["S", 0.6608, 0.9983, 0.1205], ["O", 0.4233, 0.154, 0.7962], ["O", 0.8712, 0.2323, 0.3831], ["O", 0.9796, 0.4431, 0.749], ["O", 0.2428, 0.0037, 0.6251], ["O", 0.7393, 0.1554, 0.2725], ["Si", 0.0787, 0.8631, 0.2546], ["Si", 0.7238, 0.8261, 0.4449], ["Si", 0.1679, 0.0787, 0.3953], ["Sc", 0.1066, 0.555, 0.409], ["Si", 0.7417, 0.0717, 0.7422], ["Si", 0.5811, 0.0506, 0.288], ["O", 0.08, 0.9249, 0.5192], ["O", 0.5468, 0.3644, 0.4959], ["Sc", 0.457, 0.1332, 0.4678], ["O", 0.6255, 0.2309, 0.4187], ["O", 0.6756, 0.1064, 0.6118], ["Si", 0.0339, 0.8906, 0.7551], ["O", 0.936, 0.7365, 0.6116], ["O", 0.3391, 0.1634, 0.4007], ["O", 0.4162, 0.1672, 0.6983], ["O", 0.7105, 0.6655, 0.7062], ["Si", 0.2718, 0.4766, 0.3542], ["O", 0.5914, 0.9305, 0.3311], ["Sc", 0.1268, 0.2805, 0.6164], ["Si", 0.0292, 0.1542, 0.7584], ["Si", 0.8329, 0.3719, 0.7145], ["Si", 0.5672, 0.5746, 0.6711], ["Si", 0.5482, 0.582, 0.2923], ["Sc", 0.5933, 0.9002, 0.638], ["O", 0.5904, 0.019, 0.7648], ["O", 0.4807, 0.9506, 0.2404], ["O", 0.5544, 0.4393, 0.4018], ["O", 0.6148, 0.4789, 0.2979], ["Si", 0.7273, 0.6793, 0.7713], ["O", 0.4354, 0.8842, 0.6807], ["Sc", 0.9244, 0.3788, 0.5189], ["Sc", 0.525, 0.3526, 0.7582], ["O", 0.1051, 0.1204, 0.4481], ["O", 0.8439, 0.9651, 0.2933], ["Sc", 0.837, 0.5623, 0.3003], ["O", 0.8786, 0.4415, 0.4413], ["O", 0.2202, 0.7586, 0.3882], ["Si", 0.1407, 0.088, 0.5113], ["O", 0.6291, 0.8898, 0.5619], ["O", 0.0753, 0.0096, 0.2478], ["O", 0.8684, 0.4532, 0.6582], ["O", 0.2592, 0.1312, 0.8785], ["O", 0.0337, 0.2267, 0.272], ["O", 0.8727, 0.9571, 0.6112], ["Sc", 0.1098, 0.8231, 0.6542], ["O", 0.0786, 0.0461, 0.78], ["O", 0.2537, 0.3467, 0.3876], ["O", 0.7339, 0.3323, 0.5539], ["O", 0.3718, 0.4717, 0.5074], ["O", 0.1696, 0.8787, 0.7391], ["O", 0.3069, 0.2681, 0.6189], ["O", 0.7994, 0.211, 0.7064], ["Sc", 0.0523, 0.4974, 0.6218], ["O", 0.8348, 0.1765, 0.4898], ["O", 0.1501, 0.4289, 0.6784], ["Sc", 0.8051, 0.5328, 0.5939], ["O", 0.6372, 0.72, 0.3303], ["O", 0.5685, 0.8079, 0.4478], ["O", 0.329, 0.6095, 0.3947], ["O", 0.0673, 0.153, 0.5474], ["O", 0.9241, 0.4693, 0.2568], ["O", 0.3823, 0.5122, 0.3061], ["Sc", 0.8281, 0.0788, 0.5581], ["O", 0.1253, 0.462, 0.4791], ["O", 0.083, 0.0915, 0.3462], ["Si", 0.0135, 0.0788, 0.288], ["O", 0.7703, 0.3756, 0.3438], ["O", 0.7505, 0.9589, 0.697], ["Si", 0.6137, 0.1839, 0.5771], ["O", 0.7436, 0.6977, 0.4335], ["Si", 0.8982, 0.9768, 0.6725], ["O", 0.1049, 0.9125, 0.4049], ["Sc", 0.4316, 0.8231, 0.393], ["O", 0.6319, 0.532, 0.7984], ["O", 0.7886, 0.9357, 0.3921], ["O", 0.4979, 0.1133, 0.3177], ["O", 0.6047, 0.5225, 0.6152], ["O", 0.5036, 0.2275, 0.6028], ["O", 0.7802, 0.6205, 0.5271], ["O", 0.9857, 0.5478, 0.5597], ["O", 0.6846, 0.7956, 0.7906], ["O", 0.9699, 0.8907, 0.6958], ["O", 0.0194, 0.1377, 0.6917], ["O", 0.1735, 0.6856, 0.6511], ["Sc", 0.7172, 0.5181, 0.459], ["O", 0.1318, 0.316, 0.7714], ["Sc", 0.4598, 0.3849, 0.5611], ["Sc", 0.917, 0.1206, 0.4361], ["O", 0.8302, 0.9339, 0.4895], ["O", 0.922, 0.7311, 0.2563], ["Si", 0.2615, 0.5286, 0.5205], ["O", 0.7026, 0.3695, 0.7406], ["O", 0.9685, 0.6481, 0.3632], ["O", 0.8725, 0.0996, 0.7802], ["O", 0.5656, 0.6396, 0.2327], ["O", 0.1776, 0.8479, 0.2111], ["O", 0.5072, 0.6821, 0.6558], ["O", 0.1595, 0.8769, 0.3098], ["Si", 0.1288, 0.4477, 0.7417], ["O", 0.2601, 0.5972, 0.7563], ["Si", 0.3599, 0.16, 0.6397], ["Sc", 0.3846, 0.3608, 0.4443], ["Sc", 0.9218, 0.3067, 0.2983], ["O", 0.4589, 0.4438, 0.7053], ["O", 0.9526, 0.2815, 0.5881], ["Si", 0.109, 0.8004, 0.3655], ["Si", 0.7863, 0.3124, 0.3999], ["O", 0.1153, 0.4584, 0.3422], ["O", 0.2148, 0.4725, 0.5802], ["Sc", 0.3286, 0.6734, 0.6865], ["Sc", 0.492, 0.8752, 0.5093], ["Sc", 0.5437, 0.297, 0.351], ["O", 0.429, 0.9482, 0.4449], ["Si", 0.7176, 0.8881, 0.3332], ["O", 0.9005, 0.761, 0.7828], ["O", 0.5203, 0.073, 0.5315], ["Sc", 0.4094, 0.0102, 0.7409], ["O", 0.31, 0.1814, 0.5083], ["Sc", 0.8942, 0.8181, 0.5501], ["O", 0.3269, 0.6948, 0.5192], ["H", 0.6557, 0.6722, 0.2165], ["H", 0.5271, 0.9302, 0.2127], ["H", 0.977, 0.5152, 0.2258], ["H", 0.2747, 0.885, 0.2216], ["H", 0.1778, 0.0946, 0.8562], ["H", 0.2264, 0.0846, 0.9117], ["H", 0.386, 0.1396, 0.8316], ["H", 0.5892, 0.7562, 0.8019]]}, "structure_after_r2scan": {"lattice_angstrom": [[11.0, 0.0, 0.0], [-5.5, 9.526, 0.0], [0.0, 0.0, 25.591]], "sites_fractional": [["Mo", 0.1288, 0.6475, 0.0601], ["S", 0.7953, 0.314, 0.9994], ["S", 0.795, 0.3141, 0.1215], ["Mo", 0.2957, 0.9807, 0.0601], ["S", 0.9618, 0.6474, 0.9993], ["S", 0.9619, 0.6466, 0.1214], ["Mo", 0.1286, 0.148, 0.0604], ["S", 0.7955, 0.8141, 0.9996], ["S", 0.7953, 0.8136, 0.1216], ["Mo", 0.2951, 0.4807, 0.0601], ["S", 0.962, 0.1476, 0.9994], ["S", 0.9623, 0.1476, 0.1217], ["Mo", 0.4624, 0.8139, 0.0591], ["S", 0.1279, 0.4803, 0.9993], ["S", 0.1286, 0.481, 0.1214], ["Mo", 0.4617, 0.3139, 0.0604], ["S", 0.1281, 0.9805, 0.9996], ["S", 0.1291, 0.9814, 0.121], ["Mo", 0.6283, 0.6471, 0.0603], ["S", 0.2953, 0.3141, 0.9993], ["S", 0.2952, 0.3146, 0.1215], ["Mo", 0.796, 0.9809, 0.0606], ["S", 0.462, 0.6463, 0.9986], ["S", 0.461, 0.6481, 0.1205], ["Mo", 0.6285, 0.1477, 0.0604], ["S", 0.2948, 0.814, 0.9986], ["S", 0.2977, 0.814, 0.1202], ["Mo", 0.7953, 0.4806, 0.0602], ["S", 0.4622, 0.1478, 0.9993], ["S", 0.4614, 0.1469, 0.1215], ["Mo", 0.9619, 0.8136, 0.0606], ["S", 0.6283, 0.4804, 0.9993], ["S", 0.6287, 0.4804, 0.1213], ["Mo", 0.9616, 0.3138, 0.0606], ["S", 0.6305, 0.9821, 0.9991], ["S", 0.6279, 0.9799, 0.121], ["O", 0.4349, 0.1649, 0.7956], ["O", 0.8782, 0.2224, 0.3816], ["O", 0.9903, 0.4505, 0.7476], ["O", 0.2654, 0.0148, 0.6225], ["O", 0.7299, 0.1523, 0.2777], ["Si", 0.068, 0.8515, 0.2606], ["Si", 0.6964, 0.8193, 0.4485], ["Si", 0.1811, 0.0999, 0.3971], ["Sc", 0.1303, 0.5475, 0.4135], ["Si", 0.7526, 0.0813, 0.7417], ["Si", 0.5812, 0.024, 0.2925], ["O", 0.1054, 0.943, 0.5155], ["O", 0.5756, 0.3906, 0.4931], ["Sc", 0.4696, 0.1554, 0.4689], ["O", 0.6386, 0.2204, 0.4199], ["O", 0.6919, 0.1177, 0.6108], ["Si", 0.0471, 0.8994, 0.7529], ["O", 0.9589, 0.7507, 0.6088], ["O", 0.3522, 0.1836, 0.3993], ["O", 0.4285, 0.1763, 0.6979], ["O", 0.7273, 0.6799, 0.7039], ["Si", 0.2923, 0.5031, 0.3481], ["O", 0.5972, 0.9002, 0.3272], ["Sc", 0.1405, 0.2861, 0.6172], ["Si", 0.0395, 0.1621, 0.757], ["Si", 0.8443, 0.3809, 0.7126], ["Si", 0.5865, 0.5877, 0.6676], ["Si", 0.552, 0.5657, 0.2846], ["Sc", 0.6048, 0.9083, 0.6361], ["O", 0.6033, 0.0313, 0.7656], ["O", 0.4784, 0.9431, 0.2426], ["O", 0.595, 0.4355, 0.395], ["O", 0.6008, 0.4482, 0.2923], ["Si", 0.7403, 0.6894, 0.7689], ["O", 0.4485, 0.8924, 0.6806], ["Sc", 0.941, 0.3811, 0.5179], ["Sc", 0.5368, 0.3621, 0.7566], ["O", 0.1203, 0.1426, 0.4503], ["O", 0.8539, 0.9611, 0.2971], ["Sc", 0.8235, 0.563, 0.3064], ["O", 0.9003, 0.4395, 0.4389], ["O", 0.1833, 0.7436, 0.3999], ["Si", 0.1617, 0.1069, 0.5116], ["O", 0.6273, 0.9013, 0.5587], ["O", 0.0898, 0.0104, 0.2571], ["O", 0.8807, 0.462, 0.656], ["O", 0.2559, 0.105, 0.8775], ["O", 0.028, 0.2219, 0.2696], ["O", 0.8694, 0.9557, 0.6108], ["Sc", 0.1306, 0.8347, 0.6526], ["O", 0.0899, 0.0542, 0.778], ["O", 0.2968, 0.3956, 0.3893], ["O", 0.7535, 0.3441, 0.5523], ["O", 0.3934, 0.4868, 0.5094], ["O", 0.1837, 0.8891, 0.737], ["O", 0.3234, 0.2785, 0.6183], ["O", 0.8092, 0.219, 0.7051], ["Sc", 0.0662, 0.5028, 0.6216], ["O", 0.8562, 0.178, 0.488], ["O", 0.1614, 0.4341, 0.6786], ["Sc", 0.8298, 0.5487, 0.5887], ["O", 0.6595, 0.6962, 0.3238], ["O", 0.5726, 0.8584, 0.4446], ["O", 0.3473, 0.6497, 0.381], ["O", 0.0772, 0.1507, 0.5514], ["O", 0.933, 0.4854, 0.2649], ["O", 0.3898, 0.5188, 0.2977], ["Sc", 0.8339, 0.0822, 0.5569], ["O", 0.1444, 0.4596, 0.4821], ["O", 0.0909, 0.1193, 0.3508], ["Si", 0.0192, 0.0829, 0.2913], ["O", 0.7789, 0.3707, 0.3447], ["O", 0.7599, 0.9666, 0.6973], ["Si", 0.6325, 0.1991, 0.5769], ["O", 0.6477, 0.6576, 0.4464], ["Si", 0.9052, 0.9821, 0.6715], ["O", 0.108, 0.933, 0.4058], ["Sc", 0.4205, 0.8648, 0.3885], ["O", 0.6438, 0.5427, 0.7963], ["O", 0.7858, 0.9011, 0.393], ["O", 0.4867, 0.0511, 0.3351], ["O", 0.6282, 0.5413, 0.6112], ["O", 0.5257, 0.2445, 0.6039], ["O", 0.8271, 0.6442, 0.5188], ["O", 0.0073, 0.5537, 0.5579], ["O", 0.6964, 0.8048, 0.788], ["O", 0.9839, 0.901, 0.6936], ["O", 0.0272, 0.1443, 0.6903], ["O", 0.188, 0.6925, 0.6507], ["Sc", 0.7498, 0.5451, 0.452], ["O", 0.1427, 0.3232, 0.7711], ["Sc", 0.4775, 0.3967, 0.5589], ["Sc", 0.917, 0.1027, 0.4326], ["O", 0.8257, 0.9208, 0.4888], ["O", 0.9068, 0.7285, 0.2599], ["Si", 0.2787, 0.5356, 0.5235], ["O", 0.715, 0.3803, 0.7388], ["O", 0.9173, 0.6668, 0.376], ["O", 0.8839, 0.1095, 0.7795], ["O", 0.5796, 0.6273, 0.2257], ["O", 0.1588, 0.8278, 0.216], ["O", 0.5224, 0.6923, 0.6535], ["O", 0.1376, 0.8446, 0.3163], ["Si", 0.1396, 0.455, 0.7415], ["O", 0.2714, 0.6042, 0.7558], ["Si", 0.3779, 0.1721, 0.6387], ["Sc", 0.4375, 0.415, 0.4404], ["Sc", 0.9232, 0.3084, 0.2982], ["O", 0.4787, 0.4555, 0.7015], ["O", 0.967, 0.2875, 0.5871], ["Si", 0.08, 0.7936, 0.3751], ["Si", 0.7985, 0.3067, 0.4004], ["O", 0.1249, 0.4583, 0.3417], ["O", 0.2335, 0.4805, 0.5831], ["Sc", 0.3431, 0.6806, 0.6862], ["Sc", 0.4824, 0.8894, 0.5089], ["Sc", 0.5512, 0.278, 0.3503], ["O", 0.4016, 0.9593, 0.4486], ["Si", 0.7232, 0.8625, 0.3329], ["O", 0.9138, 0.7694, 0.7805], ["O", 0.5365, 0.0934, 0.5307], ["Sc", 0.4233, 0.0204, 0.7408], ["O", 0.3307, 0.2036, 0.5102], ["Sc", 0.9207, 0.8365, 0.5472], ["O", 0.3332, 0.6992, 0.5192], ["H", 0.6752, 0.6722, 0.2133], ["H", 0.5234, 0.9328, 0.2118], ["H", 0.9934, 0.5426, 0.237], ["H", 0.2581, 0.8672, 0.2229], ["H", 0.1821, 0.0878, 0.8531], ["H", 0.2099, 0.0509, 0.9083], ["H", 0.401, 0.1463, 0.8314], ["H", 0.6145, 0.767, 0.8098]]}, "definitions": "The barrier for holes is the channel's valence edge less the insulator's, and that for electrons is the insulator's conduction edge less the channel's. By our own rule, the glass's valence edge passes over one filled level for every 20 anions, which in oxides usually puts it 0.2 to 0.7 eV under the highest, and with nitrogen can put it further. Its conduction edge passes over up to as many empty levels that are spread over fewer than ten atoms.", "run_times": ["r²SCAN and HSE06 on the channel in our DFT code, 2 runs (3 to 12 atoms): 8 to 30 s each on 16 vCPUs (AMD EPYC, Intel Xeon).", "melt, quench and vibrations of the glass with PET-MAD, 6 runs (110 atoms): 1,724 to 2,504 s each on 4 vCPUs (AMD EPYC).", "r²SCAN relaxation of the glass in our DFT code, 6 runs (110 atoms): 144 to 370 s each on 16 vCPUs (AMD EPYC, Intel Xeon).", "levels of the glass in our DFT code, once with HSE06 and twice with dielectric-dependent PBE0, 6 runs (110 atoms): 204 to 1,012 s each on 16 vCPUs (AMD EPYC).", "melt and quench of the film with PET-MAD, 16 runs (133 atoms): 1,835 to 2,863 s each on 4 vCPUs (AMD EPYC).", "relaxation of the sheet on the film with PET-MAD and D3, 16 runs (169 atoms): 465 to 629 s each on 4 vCPUs (AMD EPYC).", "r²SCAN+rVV10 relaxation of the stack in our DFT code, 16 runs (169 atoms): 57 to 307 s each on 16 vCPUs (AMD EPYC, Intel Xeon)."]}